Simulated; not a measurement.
{"formula": "Rb4Ce3S8", "space_group": "R-3m", "property": "band gap", "method": {"name": "HSE06, without phonons or spin–orbit coupling, but for the values that name the coupling", "program": "dft", "known_error": "In our three tests on gaps that end in an empty f level, HSE06 without spin–orbit coupling lay 0 to 1.1 eV above the measured optical gap."}, "notes": ["HSE06's band edges were sought on its k-mesh, at points where the ground state's bands lie at or near their edges, and where its own levels pointed to a narrower gap. So a place that symmetry doesn't fix is usually taken from those bands, and is only rough.", "The change that spin–orbit coupling makes to the gap is from HSE06 made self-consistent with it.", "Coordinates of k are in the reciprocal axes of the conventional cell.", "The remaining notes are on the crystal's structure and ground state.", "r²SCAN leaves the 4f electron of trivalent Ce at the Fermi level, which can make an insulator a metal. A partly filled 4f shell has several states in r²SCAN, and a calculation can end in one that is up to 0.1 eV per atom above the lowest."], "caution": "The crystal's structure or ground state is in some doubt; see the notes after the results.", "values": {"band_gap_eV": 1.95, "gap_type": "indirect", "valence_top_at": "near k = (0.36, 0.36, 0)", "conduction_bottom_at": "zone-boundary point k = (0, 0, 1.5)", "least_direct_gap_eV": 2.01, "least_direct_gap_at": "zone-boundary point k = (0, 0.5, 1)", "band_gap_with_spin_orbit_eV": 1.85, "valence_top_with_spin_orbit_at": "near k = (0.25, 0.37, 1)", "least_direct_gap_with_spin_orbit_eV": 1.91}, "structure": {"cell": {"a": 8.426, "c": 24.005}, "sites": [["Rb", "3a", 0, 0, 0], ["Rb", "3b", 0, 0, 0.5], ["Rb", "6c", 0, 0, 0.3565], ["Ce", "9d", 0.5, 0, 0.5], ["S", "6c", 0, 0, 0.2243], ["S", "18h", 0.1461, 0.8539, 0.105]], "relaxed_in": "r²SCAN+rVV10", "starting_structure": "a calculated one from the Alexandria database"}, "ground_state": {"method": "r²SCAN+rVV10", "program": "dft", "energy_above_hull_meV_per_atom": 108, "band_gap_eV": 1.09, "magnetic_order": "none"}, "notes_on_the_results": {"notes": ["The remaining notes are on the crystal's structure and ground state.", "Its Ce comes out tetravalent, with no moment, which is doubtful in a compound without N, O, F or Cl: in our tests Ce was trivalent in all 30 such compounds that had a gap and a measured structure, though most of their formulas ask for that. So the real crystal, if it exists, may have moments on Ce, and then a narrower gap or none, whatever the method's usual error."]}, "run_times": {"this_property": ["HSE06 single point with band energies, 2 runs (15 atoms): 2.8 min (16 k-points, bands at 4 k-points) and 4.7 min (50 k-points, bands at 3 k-points) on 16 vCPUs (Intel Xeon).", "r²SCAN+SOC single point with band energies (15 atoms, 16 k-points, with a search for the band edges over many further k-points): 13 s on 16 vCPUs (Intel Xeon).", "HSE06+SOC single point with band energies (15 atoms, 16 k-points, bands at 3 k-points): 4.7 min on 32 vCPUs (Intel Xeon).", "r²SCAN single point, 2 runs (15 atoms): 11 s (25 k-points) and 19 s (108 k-points) on 4 vCPUs (Intel Xeon).", "r²SCAN single point with band energies (15 atoms, 25 k-points, bands at 30 k-points): 9 s on 16 vCPUs (Intel Xeon).", "r²SCAN single point with band energies (15 atoms, 25 k-points, bands at 18 k-points): 23 s on 4 vCPUs (Intel Xeon).", "Together these used 4.7 vCPU-hours."]}}